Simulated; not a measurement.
{"formula": "YbSb2S4", "space_group": "Pnma", "property": "Mössbauer parameters", "of": {"nucleus": "121Sb"}, "method": {"name": "r²SCAN", "program": "dft", "known_error": "In our tests its isomer shifts missed 16 measured ones by 0.5 mm/s on average, and its quadrupole couplings missed 83 measured ones of various elements, three of them Sb's, by 10% in the median."}, "notes": ["The parameters are for atoms at rest. Velocities are for the γ ray of 37.13 keV. The coupling is eQVzz, for the ground level's tabulated quadrupole moment Q of −543 mb (Stone, IAEA, INDC(NDS)-0833, 2021). A site's number counts its element's sites in the structure's order.", "The hyperfine field rests on the calculated magnetic order, leaves out its orbital and dipolar parts, and isn't given as a value. At Sb in Pd₂MnSb it was 15% too large (Phys. Rev. C 13, OSTI 7362589).", "The isomer shift is against InSb, from the density at the nucleus by a straight line that is fitted to the measured shifts of 16 sites. In our tests that line put InSb itself at +0.47 mm/s, and not at zero. How well it ranks similar crystals hasn't been tested.", "Spin–orbit coupling is left out, which can move the gradients at and beside Yb and Sb. In our tests it moved some heavy elements' by next to nothing, and Bi's in Bi₂Se₃ by over half.", "The gradients are those of the magnetic state, whose order, uneven filling of the orbitals or slight distortion can give a site a gradient or an asymmetry that the structure's symmetry forbids.", "The remaining notes are on the crystal's structure and ground state.", "r²SCAN binds trivalent Yb too weakly, by about 0.6 eV for each Yb atom beyond its usual error, and divalent YbCl₂ by 0.4, in our tests against measurement. It also puts Yb's filled 4f levels too high, which narrows the gap of a compound of divalent Yb or closes it."], "caution": "The crystal's structure or ground state is in some doubt; see the notes after the results.", "structure": {"cell": {"a": 12.37, "b": 3.718, "c": 14.744}, "sites": [["Yb", "4c", 0.224, 0.25, 0.1492], ["Sb", "4c", 0.3588, 0.25, 0.4447], ["Sb", "4c", 0.4498, 0.25, 0.8748], ["S", "4c", 0.1838, 0.25, 0.5267], ["S", "4c", 0.2785, 0.25, 0.7909], ["S", "4c", 0.4366, 0.25, 0.5959], ["S", "4c", 0.4564, 0.25, 0.2116]], "relaxed_in": "r²SCAN", "starting_structure": "a calculated one from the Materials Project"}, "values": {"sites": {"Sb1": {"isomer_shift_mm_per_s": -5.52, "quadrupole_coupling_mm_per_s": 6.36, "Vzz_1e21_V_per_m2": -14.5, "asymmetry": 0.62, "Vzz_axis": "at 28° to its shortest bond (to S)", "contact_hyperfine_field_T": null}, "Sb2": {"isomer_shift_mm_per_s": -5.33, "quadrupole_coupling_mm_per_s": 9.08, "Vzz_1e21_V_per_m2": -20.7, "asymmetry": 0.04, "Vzz_axis": "at 47° to its shortest bond (to S)", "contact_hyperfine_field_T": null}}, "mean_isomer_shift_mm_per_s": -5.43}, "ground_state": {"method": "r²SCAN", "program": "dft", "energy_above_hull_meV_per_atom": 64, "magnetic_order": "antiferromagnetic", "kind_of_order_is_decided_in_this_method": false}, "notes_on_the_results": {"notes": ["At Sb1 the calculation gives a contact hyperfine field of size 0.2 T.", "At Sb2 the calculation gives a contact hyperfine field of size 2.9 T.", "By Löwdin's projections, Sb1's valence shell holds 1.84 s and 2.46 p electrons, of which the p orbital along the axis of Vzz holds 0.85 electrons, and the two across it 0.81 each on average; Sb2's valence shell holds 1.82 s and 2.39 p electrons, of which the p orbital along the axis of Vzz holds 0.93 electrons, and the two across it 0.73 each on average. These counts move charge from anions to cations, so they compare only between sites with like neighbours, and to about 0.03 electron. In our tests such counts followed large changes of a gradient, but not always those of about 10%. In a few test crystals an s electron was worth about −19 mm/s of shift, and a p electron +1.", "The remaining notes are on the crystal's structure and ground state.", "The crystal's relaxation moved far from the starting structure.", "The magnetic order is undecided, since the lowest states are too close to rank with confidence. Only some starts reach its moments, and DFT often gives such a metal moments that the real one lacks, so this one's may not be real.", "With an open 4f shell on Yb, the crystal may really have a gap: in our tests r²SCAN left none in NaYbS₂, to which HSE06 gave 2.2 eV."]}, "run_times": {"this_property": ["r²SCAN single point with electric field gradients, 2 runs (28 atoms, spin-polarised): 5.8 min (108 k-points) and 7.9 min (168 k-points) on 16 vCPUs (AMD EPYC).", "r²SCAN single point (28 atoms, 162 k-points, spin-polarised): 6.1 min on 16 vCPUs (AMD EPYC).", "Together these used 5.3 vCPU-hours."]}}